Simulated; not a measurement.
{"formula": "LiFeP", "space_group": "P4/nmm", "property": "magnetic moments under pressure", "method": {"name": "r²SCAN, from cells of slightly less and more volume with the shape and atoms relaxed, at 0 K", "program": "dft", "known_error": "In our tests of r²SCAN on three strongly magnetic metals, the net moment's fall with pressure was within 12% of the measured one in two of them, but three times too small in YFe₂, and in 29 crystals whose d ln m/d ln V was 1 or more, another meta-GGA found no magnetic order in half, and typically differed by a factor of two in the rest."}, "notes": ["The remaining notes are on the crystal's structure and ground state.", "In square sheets of Fe in tetrahedra, r²SCAN gives moments that are too large, and often a gap. Real crystals with such sheets are mostly metals, with smaller moments or, as in FeSe and LiFeAs, no magnetic order.", "r²SCAN can give a metal moments that are too large, or that the real one lacks, and can choose the wrong order."], "caution": "The crystal's structure or ground state is in some doubt; see the notes after the results.", "structure": {"origin_choice": 2, "cell": {"a": 3.733, "c": 6.026}, "sites": [["Li", "2c", 0.25, 0.25, 0.349], ["Fe", "2a", 0.75, 0.25, 0], ["P", "2c", 0.25, 0.25, 0.7783]], "relaxed_in": "r²SCAN", "starting_structure": "a calculated one from the Materials Project"}, "values": {"log_moment_slope_with_log_volume": 1.38, "hydrostatic_bulk_modulus_GPa": 51.9}, "ground_state": {"method": "r²SCAN", "program": "dft", "energy_above_hull_meV_per_atom": 0, "magnetic_order": "antiferromagnetic"}, "notes_on_the_results": {"notes": ["With 2% less and more volume (steps of 0.02 in ln V), and the shape and atoms relaxed, in the same magnetic order, the pressure changes by +1.06 and −1.01 GPa, which is a bulk modulus of 51.9 GPa. Each 1% of volume changes a by 0.33% and c by 0.34%.", "The integral of the spin density's size, which is 0.91 μB per atom, changes by −2.97% when squeezed and by +2.54% when stretched, so d ln m/d ln V is 1.38.", "The remaining notes are on the crystal's structure and ground state.", "Learned potentials relaxed some other structures of this formula and put them higher, and DFT didn't calculate them, so one may still be lower.", "In its magnetic order, a distortion strains the crystal by up to 1.5%, which is averaged out in the structure that is given."]}, "run_times": {"this_property": ["r²SCAN relaxation in a fixed cell, 6 runs (12 atoms, 512 k-points, spin-polarised): from 16 s (1 step) to 27 s (3 steps) on 16 vCPUs (AMD EPYC), summing to 2.1 min."]}}